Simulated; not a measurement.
{"formula": "Na2LaNpS4", "space_group": "P2/m", "property": "Bader charges", "method": {"name": "r²SCAN, with Bader's analysis of the density", "program": "our DFT code", "known_error": "In our tests on over 100 crystals, our DFT code's and VASP's mean charges of an element differed by 0.01 e in the median, and by about 0.3 e at most, in perchlorates, where our DFT code's match a calculation with all the electrons."}, "notes": ["A Bader charge is not an oxidation state: in a salt it's usually smaller, and in an alloy it also counts how the atoms share the space.", "Our own script averages the atoms' charges, and gives any maximum of the density on a bond between two like atoms of a non-metal or metalloid to those atoms.", "The values leave out spin–orbit coupling.", "The remaining notes are on the crystal's structure and ground state.", "A partly filled 5f shell has several states in r²SCAN, and a calculation can end in one that is up to 0.1 eV per atom above the lowest, with another gap and another ranking of the magnetic orders.", "The ground state's moments on neptunium are the spins alone, without the orbital moments that spin–orbit coupling brings. The real moments on neptunium, and their order, may be quite different, or they may vanish.", "r²SCAN puts the filled 5f levels of neptunium too high and the empty ones too low, so the real gap may be much wider than r²SCAN's.", "r²SCAN can choose the wrong magnetic order, or give one to a crystal that really has none."], "values": {"mean_charges_e": {"Na": 0.87, "La": 1.9, "Np": 1.89, "S": -1.38}, "mean_basin_volumes_Å3": {"Na": 9.7, "La": 21.0, "Np": 21.3, "S": 34.2}}, "structure": {"cell": {"a": 7.034, "b": 4.165, "c": 7.218, "beta": 109.99}, "sites": [["Na", "1a", 0, 0, 0], ["Na", "1f", 0, 0.5, 0.5], ["La", "1e", 0.5, 0.5, 0], ["Np", "1g", 0.5, 0, 0.5], ["S", "2m", 0.2641, 0, 0.7489], ["S", "2n", 0.2671, 0.5, 0.2611]], "relaxed_in": "r²SCAN", "starting_structure": "a calculated one from the Alexandria database"}, "ground_state": {"method": "r²SCAN", "program": "our DFT code", "energy_above_hull_meV_per_atom": null, "magnetic_order": "antiferromagnetic"}, "notes_on_the_results": {"notes": ["The remaining notes are on the crystal's structure and ground state.", "The gap can differ in other magnetic orders that lie close in energy.", "The f electrons can settle in several states here, and a plain start needn't reach the lowest. So after a first relaxation and search of the magnetic orders, our DFT code searched for it, on coarse settings and with no symmetry imposed. The r²SCAN structure and order were then found again, starting from that search's orbitals. A lower state may still exist, as in a larger cell. The crystal isn't compared with competing phases, since their orbitals weren't searched in that way. The ground state wasn't run with spin–orbit coupling."]}, "run_times": {"this_property": ["Our DFT code, r²SCAN single point with Bader charges (16 atoms, 120 k-points, spin-polarised): 3.3 min on 4 vCPUs (Intel Xeon)."]}}